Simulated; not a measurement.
{"formula": "CoRhGaAl", "space_group": "F-43m", "property": "Bader charges", "method": {"name": "r²SCAN, with Bader's analysis of the density", "program": "our DFT code", "known_error": "In our tests on over 100 crystals, our DFT code's and VASP's mean charges of an element differed by 0.01 e in the median, and by about 0.3 e at most, in perchlorates, where our DFT code's match a calculation with all the electrons."}, "notes": ["A Bader charge is not an oxidation state: in a salt it's usually smaller, and in an alloy it also counts how the atoms share the space.", "Our own script averages the atoms' charges, and gives any maximum of the density on a bond between two like atoms of a non-metal or metalloid to those atoms.", "Electrons between the atoms, as in an electride, count as an atom's unless the density has a maximum there.", "The remaining notes are on the crystal's structure and ground state.", "r²SCAN puts the magnetic metals Cr, Fe and Co too low in energy beside many of their compounds, so one that has been made can seem unstable, most of all where that element is among its competing phases.", "r²SCAN can give a metal moments that are too large, or that the real one lacks, and can choose the wrong order."], "structure": {"cell": {"a": 5.867}, "sites": [["Co", "4a", 0, 0, 0], ["Rh", "4b", 0.5, 0.5, 0.5], ["Ga", "4c", 0.25, 0.25, 0.25], ["Al", "4d", 0.75, 0.75, 0.75]], "relaxed_in": "r²SCAN", "starting_structure": "a calculated one from the Alexandria database"}, "values": {"mean_charges_e": {"Co": -0.6, "Rh": -1.83, "Ga": 0.42, "Al": 2.0}, "mean_basin_volumes_Å3": {"Co": 13.7, "Rh": 20.1, "Ga": 11.4, "Al": 5.3}}, "ground_state": {"method": "r²SCAN", "program": "our DFT code", "energy_above_hull_meV_per_atom": 39, "magnetic_order": "antiferromagnetic"}, "run_times": {"this_property": ["Our DFT code, r²SCAN single point with Bader charges (8 atoms, 864 k-points, spin-polarised): 2.1 min on 4 vCPUs (AMD EPYC)."]}}